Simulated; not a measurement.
{"material": "amorphous Al₅₀Sc₅₀ oxide", "nominal_atomic_percent": {"Al": 20.0, "O": 60.0, "Sc": 20.0}, "how_its_cells_were_made": "The learned potential PET-MAD-S 1.6 cooled 6 melts of about 100 atoms (starting temperature 3400 to 3600 K) at 74 to 230 K/ps, with its pressure corrected to DFT's, to 45% of their starting temperature, and then to 300 K in a few ps. VASP, in r²SCAN+rVV10 without spin, then relaxed each glass's atoms and volume at 0 K. Springs kept the hot anions from pairing. So fast a quench leaves more disorder than a real glass has, and the composition may really crystallise or unmix.", "cell": "Number 2 of 6. One cell's values scatter about the glass's.", "atoms_in_the_cell": {"Al": 20, "O": 60, "Sc": 20}, "structure": {"method": "A learned potential's quench, last relaxed in r²SCAN+rVV10 by our DFT code.", "cubic_cell_side_angstrom": 10.591, "positions_angstrom": {"Al": [[6.41, 6.08, 8.64], [3.22, 9.26, 3.42], [5.91, 8.15, 3.47], [4.07, 5.76, 9.99], [3.88, 9.84, 6.06], [6.63, 10.41, 4.73], [2.28, 1.65, 7.28], [1.49, 5.27, 3.88], [0.79, 2.98, 1.87], [9.97, 6.32, 1.95], [2.98, 2.95, 10.08], [8.22, 8.99, 2.47], [6.9, 6.27, 5.68], [9.81, 2.66, 8.08], [9.04, 5.08, 9.68], [8.87, 1.39, 0.9], [9.59, 1.84, 5.62], [1.24, 5.23, 10.07], [5.85, 1.47, 7.09], [0.92, 0.71, 9.42]], "O": [[2.33, 3.15, 6.29], [4.35, 8.18, 2.57], [5.27, 2.85, 6.22], [2.82, 0.64, 5.83], [2.41, 1.28, 10.29], [5.72, 6.64, 4.38], [7.25, 2.09, 0.94], [5.43, 4.66, 8.93], [6.49, 1.6, 8.7], [4.66, 0.1, 0.98], [1.65, 3.78, 0.53], [5.15, 9.36, 4.86], [3.14, 5.92, 3.89], [0.17, 5.12, 8.63], [8.57, 6.72, 5.81], [5.31, 7.11, 9.64], [0.91, 2.29, 8.46], [0.47, 8.31, 7.25], [1.19, 9.67, 10.28], [1.32, 1.37, 2.23], [2.62, 8.77, 4.99], [9.7, 2.81, 1.48], [4.16, 5.63, 1.16], [9.51, 7.98, 1.88], [0.54, 5.61, 5.28], [2.91, 4.56, 9.21], [2.0, 8.88, 2.17], [8.71, 2.74, 4.37], [7.21, 4.58, 5.53], [9.77, 0.79, 10.05], [1.14, 3.62, 3.48], [8.65, 3.42, 9.1], [9.26, 1.15, 7.3], [10.22, 5.7, 0.32], [0.29, 0.8, 5.09], [9.03, 5.34, 3.03], [3.09, 5.62, 6.75], [9.13, 8.88, 9.26], [8.13, 6.23, 8.65], [3.8, 3.0, 3.15], [7.61, 4.82, 0.3], [6.29, 1.03, 3.53], [10.04, 3.44, 6.47], [7.46, 9.02, 7.3], [3.84, 9.3, 9.61], [3.43, 0.37, 3.19], [3.66, 2.17, 8.35], [6.38, 9.78, 9.66], [1.67, 10.58, 7.91], [4.66, 2.66, 0.16], [5.85, 6.72, 7.05], [8.8, 10.42, 1.67], [7.51, 9.05, 4.07], [6.27, 3.72, 2.92], [7.08, 0.97, 5.94], [4.93, 10.57, 7.33], [3.65, 8.4, 7.16], [6.75, 8.26, 1.86], [2.34, 6.78, 10.21], [1.04, 6.2, 2.46]], "Sc": [[8.06, 10.47, 8.54], [5.15, 1.77, 2.12], [2.3, 1.87, 4.07], [1.05, 9.81, 6.05], [9.2, 4.81, 5.03], [6.64, 3.21, 9.96], [2.17, 8.6, 8.78], [2.47, 0.07, 1.29], [8.04, 3.9, 2.01], [5.53, 8.7, 8.09], [9.96, 9.29, 0.32], [4.6, 4.8, 2.94], [6.72, 2.78, 4.71], [4.06, 3.95, 7.34], [9.09, 7.73, 7.51], [5.37, 8.83, 0.5], [2.68, 7.04, 1.76], [4.67, 0.67, 9.59], [1.17, 4.7, 6.9], [3.83, 6.97, 5.64]]}}, "density": {"method": "The volume that VASP's r²SCAN+rVV10 gave after the learned potential's quench.", "known_error": "It was 4% from the measured density (root mean square) in 45 oxide glasses and dense films.", "g_per_cm3": 3.35}, "thermal_conductivity": {"method": "Calculated by the harmonic theory of Allen and Feldman, in r²SCAN+rVV10 without spin, by our plane-wave PAW DFT code. That relaxed the cell's atoms again at its volume, to 0.003 eV/Å, and found its force constants by perturbation theory, at 500 eV and Γ. They were interpolated to 4×4×4 wavevectors, with the long-ranged forces of the Born charges. A mode's diffusivity sums its couplings to the others by the heat flux, and we gave that sum's delta function a Gaussian's standard deviation of 1.3 meV, which is four spacings of the lower half of the modes. The modes have Bose–Einstein statistics, and the structure is frozen at every temperature. Anharmonicity, the long free paths of sound waves, any electrons' heat and a film's interfaces are left out.", "known_error": "It usually reads low, and it failed its check on films. For about 55 bulk oxide glasses at room temperature, it gave a median 0.8 of the measured value, and 0.65 to 1.1 for eight in ten. About a quarter of those were measured as diffusivities, which we multiplied by our own heat capacities. For 19 oxide and nitride films the median was 0.8 too, but that range was 0.5 to 1.6, and it predicted the changes between one laboratory's films no better than assuming none. In–Zn and In–Ga–Zn oxides read 0.45 to 0.75, and no oxide of Hf or Zr could be checked. Other temperatures are nearly unchecked, and the cold values can be much lower still, as Si₃N₄'s was at 100 K.", "at_300_k_w_per_m_k": 1.21, "along_x_y_and_z_at_300_k_w_per_m_k": [1.23, 1.21, 1.2], "by_temperature_w_per_m_k": {"100 K": 0.501, "150 K": 0.768, "200 K": 0.966, "250 K": 1.11, "300 K": 1.21, "400 K": 1.34, "500 K": 1.41, "600 K": 1.46}}, "dielectric_response": {"method": "Perturbation theory in r²SCAN+rVV10 by our DFT code, on a shifted 2×2×2 mesh, with the ions' part from the harmonic modes at Γ. One soft mode can dominate that part in a cell.", "known_error": "These weren't themselves checked against measurements. In 356 oxide cells both constants were a median 2% above those of a method in VASP, whose static constant erred by about 25% against measured oxides. That one was 1.6 to 1.8 times too high for five of nine films with much La or Zr, and only 0.4 to 0.6 of the four highest measured constants, those of Nb₂O₅, SrTa₂O₆, LaLuO₃ and a bismuth borate.", "electronic_dielectric_constant": 3.44, "static_dielectric_constant": 11.8, "mean_born_charges_e": {"Al": 2.76, "O": -2.09, "Sc": 3.52}}, "notes_on_the_results": {"remarks": ["1 of the 6 melts showed Bragg peaks at first, and ended amorphous only when cooled again, faster."]}, "run_times": ["r²SCAN+rVV10 relaxation, perturbation theory with a field and Allen–Feldman sums in our DFT code (100 atoms): 393 s on 16 vCPUs (AMD EPYC)."]}